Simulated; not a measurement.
{"material": "amorphous Sm₀.₆Al₀.₄O₁.₅ on 4H-SiC", "family": "amorphous insulators on GaN and silicon carbide", "design": {"channel": "4H-SiC", "host": "Sm", "guest": "Al", "share": 0.4, "nitrogen": 0}, "what": "one cell of amorphous Sm₀.₆Al₀.₄O₁.₅", "formula": "Al17Sm25O63", "method": "Quenched from the melt with the learned potential PET-MAD, which also gave the vibrations, and relaxed with its cell in r²SCAN (our DFT code). The gap with vibrations is from one snapshot, so its difference from the gap at rest is noisy. A gap is at Γ. It passes over one filled level for every 20 anions, and up to as many empty ones that are spread over fewer than ten atoms. The optical permittivity is from r²SCAN in VASP.", "check_against_measurements": {"summary": "Barriers for holes were compared with 18 photoemission values from three groups, mostly of simple oxides on GaN. A change of insulator within one group's values was 0.63 eV off, against 1.03 eV for predicting no change, but among the metal oxides alone it was hardly better than predicting no change. Barriers for electrons failed the same check (1.6 eV off, no better than no change), and oxynitrides, the interface's own dipole and the other properties are unchecked.", "properties": {"barrier for holes": {"bar": "missed, with an error in a change of 0.63 eV, where 0.5 was allowed and predicting no change gives 1.03", "least_change_taken_as_resolved": "0.65 eV"}}, "failed": {"barrier for electrons": "an error in a change of 1.63 eV, against a bar of 0.50 and 1.60 for predicting no change"}}, "known_limit": "Against 12 measured cases on GaN and SiC, ten of this method's conduction edges were within about 0.8 eV, as often high as low. MgO's was about 3 eV too low, and that of an oxide of Al and Ti 1.5 eV too high. So a change in the barrier for electrons between insulators was no better than predicting none. Where our DFT code holds a lanthanide's 4f shell in the core, it uses pslibrary's PAW files with an added f projector. That projector was set by agreement with VASP, so a repeat in VASP isn't wholly independent.", "caveats": ["The learned potential treated Sm as Y. DFT has Sm with its 4f shell in the core, so the edges leave out any 4f levels.", "By our own rule, a cell is partly crystallised if its cations' strongest Bragg peak is over half a perfect crystal's. Glassy ones have 0.15 to 0.4 of it, and some lie between.", "The hybrid's gaps of these glasses can miss those of real films by about 2 eV either way. Silica's is 9.9 eV against a measured 8.9 (Afanas'ev and Stesmans, 2000), and MgO's barriers on GaN are 2.3 eV for holes and 0.1 for electrons, against a measured 1.2 and 2.8 (Supardan and colleagues, 2019)."], "quench_ps": 13.8, "partly_crystallised": false, "density_g_cm3": 5.698, "optical_permittivity_zz": 3.405, "gap_ev": {"r2scan": 4.131, "hse06": 5.126, "dielectric_dependent_pbe0": 6.26, "dielectric_dependent_pbe0_with_vibrations": 6.014}, "cations": {"Al": {"anions_around": 4.059, "median_bond_angstrom": 1.773}, "Sm": {"anions_around": 6.64, "median_bond_angstrom": 2.381}}, "largest_force_left_ev_angstrom": 0.011, "structure_from_learned_potential": {"lattice_angstrom": [[11.33, 0.0, 0.0], [0.0, 11.33, 0.0], [0.0, 0.0, 11.33]], "sites_fractional": [["Sm", 0.9141, 0.228, 0.4446], ["O", 0.5852, 0.3287, 0.3448], ["Sm", 0.8887, 0.7264, 0.4895], ["Sm", 0.4955, 0.0245, 0.691], ["Al", 0.1533, 0.3092, 0.3569], ["Sm", 0.5269, 0.3661, 0.6806], ["O", 0.933, 0.6402, 0.8626], ["Sm", 0.792, 0.5507, 0.7345], ["Sm", 0.1039, 0.5597, 0.8265], ["O", 0.4132, 0.3212, 0.8506], ["Sm", 0.6153, 0.1554, 0.4285], ["O", 0.0934, 0.977, 0.7085], ["O", 0.8498, 0.5728, 0.3844], ["O", 0.4215, 0.761, 0.9262], ["O", 0.7398, 0.2543, 0.0026], ["O", 0.1148, 0.1745, 0.4306], ["O", 0.6566, 0.7434, 0.1291], ["Al", 0.4282, 0.2543, 0.9865], ["O", 0.9137, 0.1342, 0.6379], ["O", 0.1602, 0.7384, 0.7794], ["Sm", 0.6972, 0.8375, 0.7206], ["Sm", 0.1424, 0.995, 0.3396], ["O", 0.0541, 0.4046, 0.4354], ["Al", 0.2086, 0.0213, 0.8002], ["Al", 0.1459, 0.2237, 0.1014], ["O", 0.3408, 0.062, 0.3625], ["Sm", 0.0085, 0.8348, 0.8264], ["O", 0.8905, 0.8607, 0.6715], ["O", 0.3044, 0.3124, 0.3722], ["O", 0.1423, 0.9756, 0.9376], ["O", 0.3047, 0.6159, 0.2922], ["O", 0.4951, 0.3021, 0.1196], ["Sm", 0.4254, 0.4533, 0.3152], ["O", 0.1391, 0.3677, 0.8418], ["Al", 0.9686, 0.9865, 0.6204], ["O", 0.0901, 0.6501, 0.4352], ["Sm", 0.4036, 0.1233, 0.1869], ["Sm", 0.6498, 0.8984, 0.2438], ["Al", 0.3786, 0.9257, 0.4345], ["O", 0.3284, 0.6775, 0.5441], ["O", 0.1616, 0.8304, 0.1518], ["O", 0.1765, 0.6397, 0.0115], ["Al", 0.6133, 0.6052, 0.1806], ["Al", 0.7566, 0.1563, 0.6554], ["O", 0.0247, 0.1931, 0.0139], ["Al", 0.4457, 0.9256, 0.9397], ["O", 0.5716, 0.0782, 0.2574], ["O", 0.7554, 0.9874, 0.1013], ["Al", 0.3299, 0.5198, 0.6093], ["O", 0.7948, 0.0912, 0.3861], ["O", 0.1758, 0.5245, 0.6381], ["O", 0.2239, 0.1662, 0.7497], ["O", 0.9879, 0.9473, 0.4713], ["Sm", 0.5379, 0.6859, 0.5064], ["Sm", 0.6862, 0.0742, 0.9493], ["O", 0.6935, 0.6857, 0.8562], ["O", 0.9651, 0.6265, 0.1411], ["O", 0.6596, 0.4831, 0.6122], ["Sm", 0.8145, 0.6771, 0.0235], ["Sm", 0.9406, 0.0164, 0.0578], ["Sm", 0.3416, 0.7639, 0.7309], ["O", 0.8721, 0.0506, 0.8749], ["O", 0.7974, 0.8418, 0.3533], ["O", 0.6797, 0.0254, 0.6212], ["Sm", 0.3295, 0.7041, 0.1103], ["Al", 0.0667, 0.7249, 0.0841], ["O", 0.3468, 0.9879, 0.5754], ["O", 0.3226, 0.3556, 0.644], ["O", 0.5079, 0.8515, 0.3916], ["O", 0.9594, 0.8218, 0.0165], ["O", 0.491, 0.1912, 0.5807], ["Sm", 0.6831, 0.3228, 0.1682], ["O", 0.1903, 0.0776, 0.1634], ["Al", 0.88, 0.9688, 0.358], ["Al", 0.2702, 0.3113, 0.7852], ["O", 0.3484, 0.9567, 0.8166], ["Al", 0.0651, 0.5302, 0.5335], ["O", 0.7456, 0.2652, 0.5404], ["Al", 0.733, 0.3253, 0.8678], ["O", 0.252, 0.8453, 0.3911], ["O", 0.447, 0.4902, 0.5061], ["O", 0.2859, 0.2414, 0.0442], ["Sm", 0.3026, 0.184, 0.5328], ["O", 0.9419, 0.5686, 0.6159], ["O", 0.1019, 0.3242, 0.2134], ["Sm", 0.9976, 0.222, 0.8293], ["O", 0.7213, 0.7049, 0.5844], ["O", 0.5831, 0.9377, 0.8585], ["O", 0.6381, 0.4432, 0.8465], ["O", 0.3688, 0.925, 0.0822], ["Sm", 0.7107, 0.452, 0.435], ["O", 0.9762, 0.0061, 0.2466], ["O", 0.5149, 0.8233, 0.6533], ["Al", 0.2392, 0.693, 0.4126], ["O", 0.4111, 0.5699, 0.7425], ["O", 0.8337, 0.3396, 0.306], ["Al", 0.2151, 0.9531, 0.0725], ["O", 0.5874, 0.5829, 0.3321], ["O", 0.4809, 0.103, 0.9836], ["O", 0.4787, 0.5742, 0.1034], ["Sm", 0.5267, 0.5939, 0.9035], ["O", 0.7254, 0.5111, 0.1234], ["O", 0.8694, 0.3648, 0.8075], ["Sm", 0.9584, 0.4838, 0.2638], ["O", 0.6717, 0.2112, 0.7757]]}, "structure_after_r2scan": {"lattice_angstrom": [[11.665, -0.116, 0.078], [-0.116, 11.444, -0.027], [0.078, -0.027, 11.409]], "sites_fractional": [["Sm", 0.9145, 0.2076, 0.4114], ["O", 0.5856, 0.3214, 0.3406], ["Sm", 0.9027, 0.7274, 0.4948], ["Sm", 0.4891, 0.0242, 0.6997], ["Al", 0.1582, 0.3041, 0.3614], ["Sm", 0.5267, 0.3661, 0.6775], ["O", 0.9209, 0.6522, 0.8631], ["Sm", 0.786, 0.5577, 0.7362], ["Sm", 0.0781, 0.5472, 0.8054], ["O", 0.4058, 0.3621, 0.8636], ["Sm", 0.6053, 0.1467, 0.4217], ["O", 0.0953, 0.0036, 0.7113], ["O", 0.8675, 0.56, 0.3986], ["O", 0.4078, 0.7417, 0.9255], ["O", 0.7481, 0.2593, 0.996], ["O", 0.1198, 0.1708, 0.434], ["O", 0.6409, 0.752, 0.1352], ["Al", 0.4224, 0.2838, 0.9927], ["O", 0.9083, 0.1315, 0.6296], ["O", 0.1501, 0.7284, 0.7708], ["Sm", 0.6995, 0.8448, 0.7281], ["Sm", 0.1488, 0.991, 0.3374], ["O", 0.0625, 0.4008, 0.4351], ["Al", 0.2157, 0.0243, 0.8029], ["Al", 0.1485, 0.2259, 0.1016], ["O", 0.3502, 0.0547, 0.364], ["Sm", 0.0118, 0.8376, 0.8304], ["O", 0.8982, 0.868, 0.6736], ["O", 0.3058, 0.3023, 0.3675], ["O", 0.1444, 0.9805, 0.9366], ["O", 0.2917, 0.6031, 0.2924], ["O", 0.482, 0.3308, 0.1288], ["Sm", 0.4237, 0.4494, 0.3036], ["O", 0.138, 0.3541, 0.8265], ["Al", 0.9735, 0.9927, 0.6212], ["O", 0.0945, 0.648, 0.4385], ["Sm", 0.4048, 0.1328, 0.1814], ["Sm", 0.6572, 0.901, 0.2587], ["Al", 0.3813, 0.9185, 0.4351], ["O", 0.3316, 0.6689, 0.5355], ["O", 0.1489, 0.847, 0.1582], ["O", 0.1654, 0.6516, 0.0219], ["Al", 0.6014, 0.6134, 0.1819], ["Al", 0.7563, 0.1541, 0.6436], ["O", 0.0301, 0.1977, 0.0157], ["Al", 0.4327, 0.8937, 0.9341], ["O", 0.5768, 0.083, 0.2332], ["O", 0.7614, 0.9778, 0.1042], ["Al", 0.3321, 0.5109, 0.6029], ["O", 0.7768, 0.0591, 0.3879], ["O", 0.1822, 0.5174, 0.6281], ["O", 0.274, 0.1589, 0.7594], ["O", 0.9907, 0.9447, 0.4729], ["Sm", 0.5442, 0.6702, 0.521], ["Sm", 0.6769, 0.0751, 0.9643], ["O", 0.6826, 0.6845, 0.8616], ["O", 0.9573, 0.6353, 0.148], ["O", 0.6525, 0.4942, 0.6028], ["Sm", 0.805, 0.6923, 0.0305], ["Sm", 0.9424, 0.0218, 0.0664], ["Sm", 0.3336, 0.7549, 0.7211], ["O", 0.8692, 0.0493, 0.8832], ["O", 0.8234, 0.8261, 0.3393], ["O", 0.675, 0.0242, 0.6277], ["Sm", 0.319, 0.7051, 0.1194], ["Al", 0.0592, 0.7332, 0.0921], ["O", 0.3449, 0.9727, 0.5773], ["O", 0.3257, 0.3532, 0.648], ["O", 0.5137, 0.8571, 0.4015], ["O", 0.9611, 0.8276, 0.0234], ["O", 0.4906, 0.1877, 0.581], ["Sm", 0.6782, 0.3341, 0.1581], ["O", 0.1923, 0.0819, 0.1597], ["Al", 0.8849, 0.9607, 0.3614], ["Al", 0.2763, 0.3123, 0.7904], ["O", 0.3401, 0.9396, 0.8198], ["Al", 0.0693, 0.5247, 0.5312], ["O", 0.7473, 0.2564, 0.5245], ["Al", 0.7387, 0.3255, 0.8604], ["O", 0.2619, 0.8355, 0.3822], ["O", 0.4459, 0.4796, 0.5023], ["O", 0.2827, 0.2542, 0.0429], ["Sm", 0.3021, 0.1775, 0.5381], ["O", 0.9593, 0.563, 0.6304], ["O", 0.1047, 0.3161, 0.2201], ["Sm", 0.9862, 0.2175, 0.8289], ["O", 0.7334, 0.7079, 0.5933], ["O", 0.5671, 0.9363, 0.8744], ["O", 0.6438, 0.4383, 0.8401], ["O", 0.3621, 0.9282, 0.0705], ["Sm", 0.7152, 0.4447, 0.4292], ["O", 0.971, 0.0467, 0.2681], ["O", 0.5186, 0.8199, 0.6615], ["Al", 0.2412, 0.686, 0.4123], ["O", 0.42, 0.5698, 0.7252], ["O", 0.8371, 0.3374, 0.2879], ["Al", 0.2134, 0.9579, 0.0692], ["O", 0.5902, 0.5819, 0.3323], ["O", 0.49, 0.1478, 0.9835], ["O", 0.4691, 0.5787, 0.1131], ["Sm", 0.518, 0.5785, 0.906], ["O", 0.7072, 0.5247, 0.1144], ["O", 0.8742, 0.3748, 0.8096], ["Sm", 0.9747, 0.4831, 0.2626], ["O", 0.6847, 0.2142, 0.7669]]}, "run_times": ["r²SCAN and HSE06 on the channel's crystal in our DFT code (8 atoms): 8 s on 16 vCPUs (Intel Xeon).", "melt, quench and vibrations of the glass with PET-MAD, 6 runs (105 atoms): 971 to 1,984 s each on 4 vCPUs (AMD EPYC, Intel Xeon).", "r²SCAN relaxation of the glass in our DFT code, 6 runs (105 atoms): 151 to 386 s each on 16 vCPUs (Intel Xeon).", "levels of the glass in our DFT code, once with HSE06 and twice with dielectric-dependent PBE0, 6 runs (105 atoms): 282 to 460 s each on 16 vCPUs (Intel Xeon).", "melt and quench of the insulator on the channel with PET-MAD, 10 runs (280 atoms): 544 to 1,414 s each on 16 vCPUs (AMD EPYC, Intel Xeon).", "r²SCAN relaxation of the stack in our DFT code, 10 runs (376 atoms): 192 to 633 s each on 16 vCPUs (Intel Xeon)."]}